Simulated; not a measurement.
{"formula": "C35H33NO4S", "space_group": "P1", "property": "orbital make-up of the electronic states", "method": {"name": "r²SCAN+rVV10, with Löwdin's projections of the states", "program": "our DFT code", "known_error": "In our tests on 61 crystals, our DFT code and VASP agreed within 0.05 eV on a centre and 1 point on a share nine times in ten, but another choice of orbitals often changes a share by 10 to 60% of itself, and typically moves a centre by 0.1 eV, or by 0.3 for an early metal's d and 0.7 for a metal's p."}, "notes": ["Our DFT code projects the states on free atoms' orbitals, made orthogonal by Löwdin's method, and our own script averages over energy, so counts and shares are approximate.", "A shell's centre is the mean energy of the middle 80% of its filled states, over all its element's atoms, and its marks are the means around their 10% and 90% points. Its count includes its share of the bonds, so a formally empty shell has one too.", "Energies are from the valence-band top, and states are counted down to −12 eV. A shell may have gaps between its marks, so its centre is a mean and needn't be a level. Weight in a distant band can pull a mark far out, and the centre too.", "The shares of the highest filled and the lowest empty state are means over any states that are degenerate with them. Those within 0.3 eV can differ, since a flatter band nearby can outweigh that state.", "The rest of the states lies in shells that aren't named, such as most elements' outer s, or in no orbital, as between the atoms.", "The remaining notes are on the crystal's structure and ground state.", "In a crystal of molecules, the gap in r²SCAN+rVV10 was typically 35 to 45% narrower than by G₀W₀ in our tests."], "caution": "Some of these results are doubtful; see the notes after them.", "values": {"filled_shells": {"C 2p": {"electrons_per_atom": 2.9, "centre_eV": -4.63, "lower_mark_eV": -9.1, "upper_mark_eV": -1.0}, "H 1s": {"electrons_per_atom": 0.7, "centre_eV": -5.34, "lower_mark_eV": -9.5, "upper_mark_eV": -2.8}, "O 2p": {"electrons_per_atom": 4.7, "centre_eV": -3.53, "lower_mark_eV": -6.9, "upper_mark_eV": -0.7}, "N 2p": {"electrons_per_atom": 3.5, "centre_eV": -4.32, "lower_mark_eV": -9.9, "upper_mark_eV": -0.3}, "S 3p": {"electrons_per_atom": 1.5, "centre_eV": -7.16, "lower_mark_eV": -10.1, "upper_mark_eV": -3.9}}, "shares_within_0.3_eV_of_the_valence_band_top_percent": {"C 2p": 54, "O 2p": 29, "N 2p": 11, "H 1s": 3, "the rest": 3}, "shares_within_0.3_eV_of_the_conduction_band_bottom_percent": {"C 2p": 76, "O 2p": 19, "H 1s": 1, "the rest": 5}, "shares_of_the_highest_filled_state_percent": {"C 2p": 63, "O 2p": 19, "N 2p": 13, "H 1s": 3, "the rest": 2}, "shares_of_the_lowest_empty_state_percent": {"C 2p": 76, "O 2p": 19, "H 1s": 1, "the rest": 5}}, "structure": {"cell": {"a": 8.299, "b": 9.986, "c": 10.176, "alpha": 93.6, "beta": 110.78, "gamma": 114.52}, "sites": [["C", "1a", 0, 0, 0], ["C", "1a", -0.0029, 0.7297, 0.3027], ["C", "1a", -0.0175, 0.5089, 0.727], ["C", "1a", 0.0145, 0.7778, 0.5519], ["C", "1a", 0.0342, 0.9246, 0.772], ["C", "1a", 0.0709, 0.4638, 0.9663], ["C", "1a", 0.1789, 0.5861, 0.7519], ["C", "1a", 0.2223, 0.9161, 0.8528], ["C", "1a", 0.2232, 0.8065, 0.627], ["C", "1a", 0.2242, 0.3817, 0.3281], ["C", "1a", 0.2399, 0.6589, 0.6415], ["C", "1a", 0.2665, 0.5376, 0.9914], ["C", "1a", 0.2887, 0.329, 0.5771], ["C", "1a", 0.2947, 0.3068, 0.4422], ["C", "1a", 0.3195, 0.5983, 0.8849], ["C", "1a", 0.3567, 0.2598, 0.6822], ["C", "1a", 0.3725, 0.2135, 0.4153], ["C", "1a", 0.4342, 0.1678, 0.6526], ["C", "1a", 0.444, 0.1454, 0.5197], ["C", "1a", 0.4346, 0.9124, 0.2337], ["C", "1a", 0.4804, 0.828, 0.33], ["C", "1a", 0.5783, 0.0538, 0.2418], ["C", "1a", 0.6503, 0.4613, 0.211], ["C", "1a", 0.6727, 0.8824, 0.4324], ["C", "1a", 0.7193, 0.7918, 0.5356], ["C", "1a", 0.7374, 0.5057, 0.1161], ["C", "1a", 0.7371, 0.5502, 0.3518], ["C", "1a", 0.7687, 0.1098, 0.3457], ["C", "1a", 0.8169, 0.0232, 0.4388], ["C", "1a", 0.8773, 0.9752, 0.0835], ["C", "1a", 0.9119, 0.8831, 0.8595], ["C", "1a", 0.9105, 0.6406, 0.1626], ["C", "1a", 0.9123, 0.6857, 0.4], ["C", "1a", 0.9291, 0.8286, 0.6178], ["C", "1a", 0.9294, 0.4497, 0.8337], ["H", "1a", 0.0273, 0.416, 0.0482], ["H", "1a", 0.0707, 0.0429, 0.7672], ["H", "1a", 0.1308, 0.8356, 0.3367], ["H", "1a", 0.1309, 0.4242, 0.3479], ["H", "1a", 0.1513, 0.581, 0.5336], ["H", "1a", 0.146, 0.3035, 0.2209], ["H", "1a", 0.1865, 0.8096, 0.8868], ["H", "1a", 0.2291, 0.4006, 0.6008], ["H", "1a", 0.2955, 0.853, 0.5569], ["H", "1a", 0.3174, 1.0096, 0.9487], ["H", "1a", 0.2867, 0.8687, 0.1521], ["H", "1a", 0.3485, 0.4794, 0.3265], ["H", "1a", 0.3509, 0.2785, 0.7863], ["H", "1a", 0.3784, 0.5482, 0.0936], ["H", "1a", 0.3761, 0.194, 0.3106], ["H", "1a", 0.391, 0.6865, 0.6672], ["H", "1a", 0.3693, 0.719, 0.3268], ["H", "1a", 0.4724, 0.6562, 0.9046], ["H", "1a", 0.5099, 0.0772, 0.5], ["H", "1a", 0.5139, 0.3571, 0.1748], ["H", "1a", 0.5429, 0.1204, 0.167], ["H", "1a", 0.6701, 0.5135, 0.4258], ["H", "1a", 0.6719, 0.4345, 0.0078], ["H", "1a", 0.7661, 0.8705, 0.7992], ["H", "1a", 0.7932, 0.037, 0.049], ["H", "1a", 0.7741, 0.8561, 0.0627], ["H", "1a", 0.7768, 0.3918, 0.8131], ["H", "1a", 0.8798, 0.2202, 0.3524], ["H", "1a", 0.8876, 0.7723, 0.8835], ["H", "1a", 0.8703, 0.4955, 0.6237], ["H", "1a", 0.9662, 0.0654, 0.5173], ["H", "1a", 0.9696, 0.022, 0.1993], ["H", "1a", 0.9791, 0.675, 0.0889], ["O", "1a", 0.1591, 0.1117, 0.0421], ["O", "1a", 0.5958, 0.1691, 0.9252], ["O", "1a", 0.5918, 0.6896, 0.5563], ["O", "1a", 0.6407, 0.0308, 0.739], ["N", "1a", 0.3306, 0.9189, 0.7664], ["S", "1a", 0.5191, 0.0755, 0.7821]], "relaxed_in": "r²SCAN+rVV10", "starting_structure": "a measured one from the Crystallography Open Database"}, "ground_state": {"method": "r²SCAN+rVV10", "program": "our DFT code", "energy_above_hull_meV_per_atom": 189, "magnetic_order": "none"}, "notes_on_the_results": {"notes": ["What a shell has below the lowest energy that is counted, as in the 2s bands of N, O and F, is left out, so its count can be short. That limit may run through a band here, so the marks and centres of S 3p may depend on it."]}, "run_times": {"this_property": ["Our DFT code, r²SCAN+rVV10 single point with density of states (74 atoms, 36 k-points, 336-point k-mesh for the density of states): 7.0 min on 16 vCPUs (AMD EPYC)."]}}